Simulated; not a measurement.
{"formula": "FePt", "space_group": "I4_1/amd", "property": "plasma frequency and Fermi velocity", "method": {"name": "r²SCAN", "program": "The DFT code and BoltzTraP2 26.3.1", "known_error": "In our tests on 28 metals, its plasma frequencies missed the measured ones by 13% in the median and were mostly too high, most of all in the magnets Fe and FeSn, at 1.7 and 2.6 times the measured."}, "notes": ["BoltzTraP2 interpolated the bands from 330 irreducible k-points. The sums over the Fermi surface are at 300 K, without spin–orbit coupling. The plasma frequency is Drude's, unscreened. All electrons are taken to have one mean free path λ, which isn't calculated. Correlations that make electrons heavier are left out.", "These are the figures of the magnetic order that is given, and can change much with that order.", "The remaining notes are on the crystal's structure and ground state.", "r²SCAN puts the magnetic metals Cr, Fe and Co too low in energy beside many of their compounds, so one that has been made can seem unstable, most of all where that element is among its competing phases.", "r²SCAN can give a metal moments that are too large, or that the real one lacks, and can choose the wrong order."], "caution": "The crystal's structure or ground state is in some doubt; see the notes after the results.", "structure": {"origin_choice": 2, "cell": {"a": 3.769, "c": 7.873}, "sites": [["Fe", "4a", 0, 0.75, 0.125], ["Pt", "4b", 0, 0.25, 0.375]], "relaxed_in": "r²SCAN", "starting_structure": "a calculated one from the Alexandria database"}, "values": {"plasma_frequency_eV": 5.79, "rms_fermi_velocity_1e5_m_per_s": 4.85, "resistivity_times_mean_free_path_1e-16_ohm_m2": 10.0, "lowest_plasma_frequency_eV": 5.68, "highest_plasma_frequency_eV": 5.99, "resistivity_times_mean_free_path_along_best_axis_1e-16_ohm_m2": 8.86, "resistivity_times_mean_free_path_along_worst_axis_1e-16_ohm_m2": 10.8, "spin_polarisation_of_current_percent": 59}, "ground_state": {"method": "r²SCAN", "program": "dft", "energy_above_hull_meV_per_atom": 63, "magnetic_order": "ferromagnetic"}, "notes_on_the_results": {"notes": ["The plasma frequency is 5.68 eV in the ab plane and 5.99 along c, with a root mean square of 5.79.", "The resistivity times λ is 10.8 × 10⁻¹⁶ Ω m² in the ab plane and 8.86 along c, with a harmonic mean of 10.0.", "The mean plasma frequency is 5.16 eV for the majority spin and 2.61 eV for the minority spin, which add in squares. In these sums the two spins have 0.14 and 0.62 states per eV and atom, with root-mean-square velocities of 10.1 and 2.42 × 10⁵ m/s. With one relaxation time, the current's spin polarisation is 59%, in favour of the majority spin.", "The remaining notes are on the crystal's structure and ground state.", "The crystal lies 63 meV per atom above another structure of this formula, a measured one (COD 1540807) in space group P4/mmm."]}, "run_times": {"this_property": ["r²SCAN single point with band energies, 3 runs (4 atoms, 3,888 k-points, spin-polarised): from 10 s (bands at 163 k-points) to 15 s (bands at 320 k-points) on 16 vCPUs (AMD EPYC), summing to 39 s.", "BoltzTraP2, band interpolation and Boltzmann transport, 2 runs (4 atoms, 10 bands): 16 s (330 irreducible k-points) and 17 s (163 irreducible k-points) on 4 vCPUs (AMD EPYC).", "Together these used 13 vCPU-minutes."]}}